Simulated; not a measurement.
{"formula": "LaCuAl", "space_group": "Pnma", "property": "electric field gradients and quadrupole couplings", "method": {"name": "r²SCAN", "program": "dft", "known_error": "In our tests on 74 crystals, 83 quadrupole couplings of various elements lay typically 10% from the measured ones, and within 25% four times in five, though small ones can be far off."}, "notes": ["The gradients are for atoms at rest. Vzz is the tensor's principal value of largest size. A coupling is the size of eQVzz/h, for the isotope's tabulated quadrupole moment Q (Stone, IAEA, INDC(NDS)-0833, 2021)."], "caution": "Some of these results are doubtful; see the notes after them.", "structure": {"cell": {"a": 7.809, "b": 4.684, "c": 6.882}, "sites": [["La", "4c", 0.0293, 0.25, 0.172], ["Cu", "4c", 0.3401, 0.25, 0.9153], ["Al", "4c", 0.1729, 0.25, 0.604]], "relaxed_in": "r²SCAN", "starting_structure": "a calculated one from the Alexandria database"}, "values": {"sites": {"La": {"Vzz_1e21_V_per_m2": -12.9, "asymmetry": 0.68, "isotope": "139La", "quadrupole_coupling_size_MHz": 64.3, "highest_NQR_line_MHz": 13.1}, "Cu": {"Vzz_1e21_V_per_m2": 0.99, "asymmetry": 0.65, "Vzz_axis": "at 51° to its shortest bond (to Al)", "isotope": "63Cu", "quadrupole_coupling_size_MHz": 5.27, "highest_NQR_line_MHz": 2.82}, "Al": {"Vzz_1e21_V_per_m2": -0.46, "asymmetry": 0.69, "isotope": "27Al", "quadrupole_coupling_size_MHz": 1.64, "highest_NQR_line_MHz": 0.457}}}, "ground_state": {"method": "r²SCAN", "program": "dft", "energy_above_hull_meV_per_atom": 1, "magnetic_order": "none"}, "notes_on_the_results": {"notes": ["At Cu, a coarser mesh of k-points changes the gradient by 8%.", "By Löwdin's projections, Cu's d orbitals hold 9.67 electrons, and dxy + dx²−y² − (dxz + dyz)/2 − dz² is +0.01, with z along the axis of Vzz. These counts move charge from anions to cations, so they compare only between sites with like neighbours, and to about 0.03 electron. A positive imbalance makes Vzz more positive, but uneven p orbitals, which aren't counted, often outweigh it.", "At La and Al, a coarser mesh of k-points may change the gradient by up to a quarter, or by 0.04 × 10²¹ V/m² where it is small."]}, "run_times": {"this_property": ["r²SCAN single point with electric field gradients, 2 runs (12 atoms): 6 s (360 k-points) and 17 s (756 k-points) on 16 vCPUs.", "r²SCAN single point (12 atoms, 360 k-points): 15 s on 16 vCPUs (Intel Xeon).", "Together these used 10 vCPU-minutes."]}}